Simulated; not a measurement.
{"series": "on Si(100)-(2×1), with one H on each dimer atom: MCl₅ binds at Si–H and loses Cl as HCl", "what_changes": "the central atom M", "about": "These values are gathered from the members' own records, and the series may have further members that aren't given here. A pair of members is compared in the methods that have both. The methods disagree on it if two put it in opposite orders, each by more than any stated margin, and it's otherwise too close to tell if one is within that margin. Signs are counted likewise. A percentage is null where the mean size is within the margin. Agreement between methods doesn't show that they're right.", "quantities": [{"quantity": "the barrier from the lowest earlier minimum on the surface to the saddle, in eV", "methods_and_checks": ["Plane-wave PAW DFT on slabs in VASP 6.6.1, with no zero-point terms. A learned potential proposed the structures, r²SCAN+rVV10 converged them, and any other method is a single point on those. This sort of step hasn't been checked against measurements. Where 17 of our saddles' energies from the gas were set against experiments, mostly for small molecules on silicon and metals, r²SCAN+rVV10 was off by 0.38 eV on average (70% of their mean size), and too low in 16. On the same structures the error was 0.30 eV (55%) in rev-vdW-DF2, 0.28 eV (51%) in RPBE. These checks, and any counts of repeated searches, are from calculations in our DFT code, another code. On our DFT code's structures for 81 cases, VASP's barriers and energies differed from that code's by a mean 0.016 eV in r²SCAN+rVV10 (1.4% of their mean size), by 0.009 eV or less in HSE06-D3(BJ) and RPBE (under 1%), and by 0.031 eV in rev-vdW-DF2 (3%). In the 38 quickest of 64 cases that were repeated whole, r²SCAN+rVV10's values differed by a median 0.013 eV (1%). But three of those searches ended with another path or site, and had values up to fourfold, or 1.5 eV, apart. RPBE has no dispersion term, so can put a state that dispersion binds, as it does a large adsorbed molecule, far too high. The methods' agreement is therefore also counted without it. A value “on a cluster” is a hybrid's on the slab, corrected to the named method on a cluster that is cut from it, and so isn't independent of that hybrid's."], "members": [{"member": "Nb", "r²SCAN+rVV10": 1.15, "HSE06-D3(BJ)": 1.07, "rev-vdW-DF2": 1.09, "RPBE": 1.41, "ωB97M-V on a cluster": 1.23}, {"member": "Ta", "r²SCAN+rVV10": 1.36, "HSE06-D3(BJ)": 1.26, "rev-vdW-DF2": 1.29, "RPBE": 1.57, "ωB97M-V on a cluster": 1.43}, {"member": "W", "r²SCAN+rVV10": 1.04, "HSE06-D3(BJ)": 0.98, "rev-vdW-DF2": 0.97, "RPBE": 1.21, "ωB97M-V on a cluster": 1.13}], "agreement": {"margin": 0.03, "all methods but RPBE and ωB97M-V on a cluster": {"on_each_member's_sign": {"agree": 3, "disagree": 0}, "on_each_pair's_order": {"agree": 3, "disagree": 0}}, "all methods": {"on_each_member's_sign": {"agree": 3, "disagree": 0}, "on_each_pair's_order": {"agree": 3, "disagree": 0}}, "HSE06-D3(BJ) against r²SCAN+rVV10": {"on_each_member's_sign": {"agree": 3, "disagree": 0}, "on_each_pair's_order": {"agree": 3, "disagree": 0}, "mean_difference": -0.08, "mean_absolute_difference_as_percent_of_the_mean_size": 6.8, "mean_absolute_difference_in_changes_between_members_as_percent_of_their_mean_size": 12.5}, "rev-vdW-DF2 against r²SCAN+rVV10": {"on_each_member's_sign": {"agree": 3, "disagree": 0}, "on_each_pair's_order": {"agree": 3, "disagree": 0}, "mean_difference": -0.0667, "mean_absolute_difference_as_percent_of_the_mean_size": 5.6, "mean_absolute_difference_in_changes_between_members_as_percent_of_their_mean_size": 3.1}, "RPBE against r²SCAN+rVV10": {"on_each_member's_sign": {"agree": 3, "disagree": 0}, "on_each_pair's_order": {"agree": 3, "disagree": 0}, "mean_difference": 0.213, "mean_absolute_difference_as_percent_of_the_mean_size": 18.0, "mean_absolute_difference_in_changes_between_members_as_percent_of_their_mean_size": 28.1}, "ωB97M-V on a cluster against r²SCAN+rVV10": {"on_each_member's_sign": {"agree": 3, "disagree": 0}, "on_each_pair's_order": {"agree": 3, "disagree": 0}, "mean_difference": 0.08, "mean_absolute_difference_as_percent_of_the_mean_size": 6.8, "mean_absolute_difference_in_changes_between_members_as_percent_of_their_mean_size": 6.3}}}, {"quantity": "the largest rise on the whole way from the reactants to the products, any desorption included, in eV", "methods_and_checks": ["Plane-wave PAW DFT on slabs in VASP 6.6.1, with no zero-point terms. A learned potential proposed the structures, r²SCAN+rVV10 converged them, and any other method is a single point on those. This sort of step hasn't been checked against measurements. Where 17 of our saddles' energies from the gas were set against experiments, mostly for small molecules on silicon and metals, r²SCAN+rVV10 was off by 0.38 eV on average (70% of their mean size), and too low in 16. On the same structures the error was 0.30 eV (55%) in rev-vdW-DF2, 0.28 eV (51%) in RPBE. These checks, and any counts of repeated searches, are from calculations in our DFT code, another code. On our DFT code's structures for 81 cases, VASP's barriers and energies differed from that code's by a mean 0.016 eV in r²SCAN+rVV10 (1.4% of their mean size), by 0.009 eV or less in HSE06-D3(BJ) and RPBE (under 1%), and by 0.031 eV in rev-vdW-DF2 (3%). In the 38 quickest of 64 cases that were repeated whole, r²SCAN+rVV10's values differed by a median 0.013 eV (1%). But three of those searches ended with another path or site, and had values up to fourfold, or 1.5 eV, apart. RPBE has no dispersion term, so can put a state that dispersion binds, as it does a large adsorbed molecule, far too high. The methods' agreement is therefore also counted without it. A value “on a cluster” is a hybrid's on the slab, corrected to the named method on a cluster that is cut from it, and so isn't independent of that hybrid's."], "members": [{"member": "Nb", "r²SCAN+rVV10": 1.15, "HSE06-D3(BJ)": 1.07, "rev-vdW-DF2": 1.09, "RPBE": 1.83, "ωB97M-V on a cluster": 1.23}, {"member": "Ta", "r²SCAN+rVV10": 1.36, "HSE06-D3(BJ)": 1.26, "rev-vdW-DF2": 1.29, "RPBE": 1.97, "ωB97M-V on a cluster": 1.43}, {"member": "W", "r²SCAN+rVV10": 1.04, "HSE06-D3(BJ)": 0.98, "rev-vdW-DF2": 0.97, "RPBE": 1.7, "ωB97M-V on a cluster": 1.13}], "agreement": {"margin": 0.03, "all methods but RPBE and ωB97M-V on a cluster": {"on_each_member's_sign": {"agree": 3, "disagree": 0}, "on_each_pair's_order": {"agree": 3, "disagree": 0}}, "all methods": {"on_each_member's_sign": {"agree": 3, "disagree": 0}, "on_each_pair's_order": {"agree": 3, "disagree": 0}}, "HSE06-D3(BJ) against r²SCAN+rVV10": {"on_each_member's_sign": {"agree": 3, "disagree": 0}, "on_each_pair's_order": {"agree": 3, "disagree": 0}, "mean_difference": -0.08, "mean_absolute_difference_as_percent_of_the_mean_size": 6.8, "mean_absolute_difference_in_changes_between_members_as_percent_of_their_mean_size": 12.5}, "rev-vdW-DF2 against r²SCAN+rVV10": {"on_each_member's_sign": {"agree": 3, "disagree": 0}, "on_each_pair's_order": {"agree": 3, "disagree": 0}, "mean_difference": -0.0667, "mean_absolute_difference_as_percent_of_the_mean_size": 5.6, "mean_absolute_difference_in_changes_between_members_as_percent_of_their_mean_size": 3.1}, "RPBE against r²SCAN+rVV10": {"on_each_member's_sign": {"agree": 3, "disagree": 0}, "on_each_pair's_order": {"agree": 3, "disagree": 0}, "mean_difference": 0.65, "mean_absolute_difference_as_percent_of_the_mean_size": 54.9, "mean_absolute_difference_in_changes_between_members_as_percent_of_their_mean_size": 21.9}, "ωB97M-V on a cluster against r²SCAN+rVV10": {"on_each_member's_sign": {"agree": 3, "disagree": 0}, "on_each_pair's_order": {"agree": 3, "disagree": 0}, "mean_difference": 0.08, "mean_absolute_difference_as_percent_of_the_mean_size": 6.8, "mean_absolute_difference_in_changes_between_members_as_percent_of_their_mean_size": 6.3}}}, {"quantity": "the saddle's energy from the gas, in eV", "methods_and_checks": ["Plane-wave PAW DFT on slabs in VASP 6.6.1, with no zero-point terms. A learned potential proposed the structures, r²SCAN+rVV10 converged them, and any other method is a single point on those. This sort of step hasn't been checked against measurements. Where 17 of our saddles' energies from the gas were set against experiments, mostly for small molecules on silicon and metals, r²SCAN+rVV10 was off by 0.38 eV on average (70% of their mean size), and too low in 16. On the same structures the error was 0.30 eV (55%) in rev-vdW-DF2, 0.28 eV (51%) in RPBE. These checks, and any counts of repeated searches, are from calculations in our DFT code, another code. On our DFT code's structures for 81 cases, VASP's barriers and energies differed from that code's by a mean 0.016 eV in r²SCAN+rVV10 (1.4% of their mean size), by 0.009 eV or less in HSE06-D3(BJ) and RPBE (under 1%), and by 0.031 eV in rev-vdW-DF2 (3%). In the 38 quickest of 64 cases that were repeated whole, r²SCAN+rVV10's values differed by a median 0.013 eV (1%). But three of those searches ended with another path or site, and had values up to fourfold, or 1.5 eV, apart. RPBE has no dispersion term, so can put a state that dispersion binds, as it does a large adsorbed molecule, far too high. The methods' agreement is therefore also counted without it. A value “on a cluster” is a hybrid's on the slab, corrected to the named method on a cluster that is cut from it, and so isn't independent of that hybrid's."], "members": [{"member": "Nb", "r²SCAN+rVV10": 0.4, "HSE06-D3(BJ)": 0.1, "rev-vdW-DF2": 0.33, "RPBE": 1.83, "ωB97M-V on a cluster": 0.32}, {"member": "Ta", "r²SCAN+rVV10": 0.59, "HSE06-D3(BJ)": 0.26, "rev-vdW-DF2": 0.51, "RPBE": 1.97, "ωB97M-V on a cluster": 0.49}, {"member": "W", "r²SCAN+rVV10": 0.24, "HSE06-D3(BJ)": -0.08, "rev-vdW-DF2": 0.16, "RPBE": 1.7, "ωB97M-V on a cluster": 0.17}], "agreement": {"margin": 0.03, "all methods but RPBE and ωB97M-V on a cluster": {"on_each_member's_sign": {"agree": 2, "disagree": 1}, "on_each_pair's_order": {"agree": 3, "disagree": 0}}, "all methods": {"on_each_member's_sign": {"agree": 2, "disagree": 1}, "on_each_pair's_order": {"agree": 3, "disagree": 0}}, "HSE06-D3(BJ) against r²SCAN+rVV10": {"on_each_member's_sign": {"agree": 2, "disagree": 1}, "on_each_pair's_order": {"agree": 3, "disagree": 0}, "mean_difference": -0.317, "mean_absolute_difference_as_percent_of_the_mean_size": 77.2, "mean_absolute_difference_in_changes_between_members_as_percent_of_their_mean_size": 8.6}, "rev-vdW-DF2 against r²SCAN+rVV10": {"on_each_member's_sign": {"agree": 3, "disagree": 0}, "on_each_pair's_order": {"agree": 3, "disagree": 0}, "mean_difference": -0.0767, "mean_absolute_difference_as_percent_of_the_mean_size": 18.7, "mean_absolute_difference_in_changes_between_members_as_percent_of_their_mean_size": 2.9}, "RPBE against r²SCAN+rVV10": {"on_each_member's_sign": {"agree": 3, "disagree": 0}, "on_each_pair's_order": {"agree": 3, "disagree": 0}, "mean_difference": 1.42, "mean_absolute_difference_as_percent_of_the_mean_size": 347.2, "mean_absolute_difference_in_changes_between_members_as_percent_of_their_mean_size": 22.9}, "ωB97M-V on a cluster against r²SCAN+rVV10": {"on_each_member's_sign": {"agree": 3, "disagree": 0}, "on_each_pair's_order": {"agree": 3, "disagree": 0}, "mean_difference": -0.0833, "mean_absolute_difference_as_percent_of_the_mean_size": 20.3, "mean_absolute_difference_in_changes_between_members_as_percent_of_their_mean_size": 8.6}}}, {"quantity": "the adsorption energy, in eV", "methods_and_checks": ["Plane-wave PAW DFT on slabs in VASP 6.6.1, with no zero-point terms. A learned potential proposed the structures, r²SCAN+rVV10 converged them, and any other method is a single point on those. This sort of step hasn't been checked against measurements. Where 17 of our saddles' energies from the gas were set against experiments, mostly for small molecules on silicon and metals, r²SCAN+rVV10 was off by 0.38 eV on average (70% of their mean size), and too low in 16. On the same structures the error was 0.30 eV (55%) in rev-vdW-DF2, 0.28 eV (51%) in RPBE. These checks, and any counts of repeated searches, are from calculations in our DFT code, another code. On our DFT code's structures for 81 cases, VASP's barriers and energies differed from that code's by a mean 0.016 eV in r²SCAN+rVV10 (1.4% of their mean size), by 0.009 eV or less in HSE06-D3(BJ) and RPBE (under 1%), and by 0.031 eV in rev-vdW-DF2 (3%). In the 38 quickest of 64 cases that were repeated whole, r²SCAN+rVV10's values differed by a median 0.013 eV (1%). But three of those searches ended with another path or site, and had values up to fourfold, or 1.5 eV, apart. RPBE has no dispersion term, so can put a state that dispersion binds, as it does a large adsorbed molecule, far too high. The methods' agreement is therefore also counted without it. A value “on a cluster” is a hybrid's on the slab, corrected to the named method on a cluster that is cut from it, and so isn't independent of that hybrid's."], "members": [{"member": "Nb", "r²SCAN+rVV10": -0.75, "HSE06-D3(BJ)": -0.97, "rev-vdW-DF2": -0.76, "RPBE": 0.42, "ωB97M-V on a cluster": -0.91}, {"member": "Ta", "r²SCAN+rVV10": -0.77, "HSE06-D3(BJ)": -1.0, "rev-vdW-DF2": -0.78, "RPBE": 0.4, "ωB97M-V on a cluster": -0.94}, {"member": "W", "r²SCAN+rVV10": -0.79, "HSE06-D3(BJ)": -1.06, "rev-vdW-DF2": -0.81, "RPBE": 0.49, "ωB97M-V on a cluster": -0.96}], "agreement": {"margin": 0.03, "all methods but RPBE and ωB97M-V on a cluster": {"on_each_member's_sign": {"agree": 3, "disagree": 0}, "on_each_pair's_order": {"agree": 1, "disagree": 0, "too_close_to_tell": 2}}, "all methods": {"on_each_member's_sign": {"agree": 0, "disagree": 3}, "on_each_pair's_order": {"agree": 0, "disagree": 2, "too_close_to_tell": 1}}, "HSE06-D3(BJ) against r²SCAN+rVV10": {"on_each_member's_sign": {"agree": 3, "disagree": 0}, "on_each_pair's_order": {"agree": 1, "disagree": 0, "too_close_to_tell": 2}, "mean_difference": -0.24, "mean_absolute_difference_as_percent_of_the_mean_size": 31.2, "mean_absolute_difference_in_changes_between_members_as_percent_of_their_mean_size": null}, "rev-vdW-DF2 against r²SCAN+rVV10": {"on_each_member's_sign": {"agree": 3, "disagree": 0}, "on_each_pair's_order": {"agree": 1, "disagree": 0, "too_close_to_tell": 2}, "mean_difference": -0.0133, "mean_absolute_difference_as_percent_of_the_mean_size": 1.7, "mean_absolute_difference_in_changes_between_members_as_percent_of_their_mean_size": null}, "RPBE against r²SCAN+rVV10": {"on_each_member's_sign": {"agree": 0, "disagree": 3}, "on_each_pair's_order": {"agree": 0, "disagree": 1, "too_close_to_tell": 2}, "mean_difference": 1.21, "mean_absolute_difference_as_percent_of_the_mean_size": 156.7, "mean_absolute_difference_in_changes_between_members_as_percent_of_their_mean_size": null}, "ωB97M-V on a cluster against r²SCAN+rVV10": {"on_each_member's_sign": {"agree": 3, "disagree": 0}, "on_each_pair's_order": {"agree": 1, "disagree": 0, "too_close_to_tell": 2}, "mean_difference": -0.167, "mean_absolute_difference_as_percent_of_the_mean_size": 21.6, "mean_absolute_difference_in_changes_between_members_as_percent_of_their_mean_size": null}}}, {"quantity": "the reaction energy, in eV", "methods_and_checks": ["Plane-wave PAW DFT on slabs in VASP 6.6.1, with no zero-point terms. A learned potential proposed the structures, r²SCAN+rVV10 converged them, and any other method is a single point on those. This sort of step hasn't been checked against measurements. Where 17 of our saddles' energies from the gas were set against experiments, mostly for small molecules on silicon and metals, r²SCAN+rVV10 was off by 0.38 eV on average (70% of their mean size), and too low in 16. On the same structures the error was 0.30 eV (55%) in rev-vdW-DF2, 0.28 eV (51%) in RPBE. These checks, and any counts of repeated searches, are from calculations in our DFT code, another code. On our DFT code's structures for 81 cases, VASP's barriers and energies differed from that code's by a mean 0.016 eV in r²SCAN+rVV10 (1.4% of their mean size), by 0.009 eV or less in HSE06-D3(BJ) and RPBE (under 1%), and by 0.031 eV in rev-vdW-DF2 (3%). In the 38 quickest of 64 cases that were repeated whole, r²SCAN+rVV10's values differed by a median 0.013 eV (1%). But three of those searches ended with another path or site, and had values up to fourfold, or 1.5 eV, apart. RPBE has no dispersion term, so can put a state that dispersion binds, as it does a large adsorbed molecule, far too high. The methods' agreement is therefore also counted without it. A value “on a cluster” is a hybrid's on the slab, corrected to the named method on a cluster that is cut from it, and so isn't independent of that hybrid's."], "members": [{"member": "Nb", "r²SCAN+rVV10": 0.36, "HSE06-D3(BJ)": -0.07, "rev-vdW-DF2": 0.29, "RPBE": 1.19, "ωB97M-V on a cluster": -0.02}, {"member": "Ta", "r²SCAN+rVV10": 0.57, "HSE06-D3(BJ)": 0.16, "rev-vdW-DF2": 0.48, "RPBE": 1.36, "ωB97M-V on a cluster": 0.26}, {"member": "W", "r²SCAN+rVV10": -0.11, "HSE06-D3(BJ)": -0.51, "rev-vdW-DF2": -0.18, "RPBE": 0.8, "ωB97M-V on a cluster": -0.43}], "agreement": {"margin": 0.03, "all methods but RPBE and ωB97M-V on a cluster": {"on_each_member's_sign": {"agree": 2, "disagree": 1}, "on_each_pair's_order": {"agree": 3, "disagree": 0}}, "all methods": {"on_each_member's_sign": {"agree": 1, "disagree": 2}, "on_each_pair's_order": {"agree": 3, "disagree": 0}}, "HSE06-D3(BJ) against r²SCAN+rVV10": {"on_each_member's_sign": {"agree": 2, "disagree": 1}, "on_each_pair's_order": {"agree": 3, "disagree": 0}, "mean_difference": -0.413, "mean_absolute_difference_as_percent_of_the_mean_size": 119.2, "mean_absolute_difference_in_changes_between_members_as_percent_of_their_mean_size": 4.4}, "rev-vdW-DF2 against r²SCAN+rVV10": {"on_each_member's_sign": {"agree": 3, "disagree": 0}, "on_each_pair's_order": {"agree": 3, "disagree": 0}, "mean_difference": -0.0767, "mean_absolute_difference_as_percent_of_the_mean_size": 22.1, "mean_absolute_difference_in_changes_between_members_as_percent_of_their_mean_size": 2.9}, "RPBE against r²SCAN+rVV10": {"on_each_member's_sign": {"agree": 2, "disagree": 1}, "on_each_pair's_order": {"agree": 3, "disagree": 0}, "mean_difference": 0.843, "mean_absolute_difference_as_percent_of_the_mean_size": 243.3, "mean_absolute_difference_in_changes_between_members_as_percent_of_their_mean_size": 17.6}, "ωB97M-V on a cluster against r²SCAN+rVV10": {"on_each_member's_sign": {"agree": 2, "disagree": 0, "too_close_to_tell": 1}, "on_each_pair's_order": {"agree": 3, "disagree": 0}, "mean_difference": -0.337, "mean_absolute_difference_as_percent_of_the_mean_size": 97.1, "mean_absolute_difference_in_changes_between_members_as_percent_of_their_mean_size": 10.3}}}]}